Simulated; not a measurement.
{"fragment": "Ni(acac)2", "formula": "NiC10H14O4", "covered_by": "Ni*, 12 in the cell, or 7.8 a nm²", "abbreviations": {"acac": "acetylacetonate, C5H7O2"}, "face": "NiSi(111)", "about": "Part of a network of reactions for the thermal atomic layer deposition of NiSi on itself. The slab was cut from the crystal at rev-vdW-DF2's lattice (a = 5.156, b = 3.364, c = 5.600 Å), and is 8.2 Å thick, with its lowest 57% of atoms held and Ni and Si outermost. In rev-vdW-DF2 it had the lowest surface energy, by only 1 to 3%, of 39 endings of 9 low-index faces that aren't polar, each in its smallest cell, at chemical potentials midway between those of the film's equilibria with its two neighbouring solids. In rev-vdW-DF2's tests of this slab with Cl, CO and an adatom, a finer k-mesh than the energies' moved an energy of adsorption by up to 0.01 eV (0.8%), a wider cell (where the site was the same) by 0.009 eV (0.7%), and more held layers by 0.03 eV (2.3%), where the percentages are of those energies' mean size.", "method": "Plane-wave PAW DFT in our DFT code. rev-vdW-DF2 made the structures and vibrations, from starts that learned potentials proposed, and r²SCAN+rVV10, optB88-vdW and RPBE are single points on those structures. optB88-vdW is close kin to rev-vdW-DF2, so their agreement shows little. RPBE has no dispersion, so it binds large fragments too weakly, to the slab and to each other. A star marks what is adsorbed. Energies are electronic, with no zero-point energy unless they say so. PET-MAD ran with D3 dispersion. The slab is Ni56Si64, with its lowest 68 atoms held, in a cell of 1.54 nm² by 25 Å, with a dipole correction. Its k-mesh is 2×2 shifted for structures and 3×3 shifted for energies, which are extrapolated from a Gaussian smearing of 0.2 eV. Each energy had a search for lower electronic states. rev-vdW-DF2's also tested for a magnet, and the other methods have spin only where it found one. But r²SCAN+rVV10, which favours magnets, was tried with spin on this layer in any case. In a bond or a structure the slab's atoms are marked (s) and the layer's (l), and z is from the slab's highest atom under the layer alone. Atoms count as bonded within 1.22 times the sum of their covalent radii plus 0.1 Å, and hollows of different stacking aren't told apart. Wavenumbers are with the slab held still, so by the reduced mass the stretch of a bond to one of its atoms is too low, by up to about half where that atom is much the lighter. The layer is held still too, so the stretch of a heavy atom's bond to one of its light atoms can be several times too low. The layer serves as the surface. Its atoms stay near their places in the lowest arrangement found in which all touch the slab, and none of the slab's moves by over about 1.8 Å. Each energy is taken against that layer alone. Whatever the equation names is added to the whole layer. Whether such a layer would form, or last at a process's temperature, isn't tested here.", "the_layer_alone_in_rev-vdW-DF2": {"copies_by_their_bonds": {"Ni to 4 Ni and 4 Si": 4, "Ni to 1 Ni and 4 Si": 4, "Ni to 2 Ni and 3 Si": 4}, "contacts_of_bonding_length_between_copies": {"Ni–Ni": 12}, "it_rebuilds_the_face": "It moves atoms of the slab by up to about 1.1 Å."}, "known_errors": ["Against 9 binding energies of H, O and small molecules on Ru, Rh and Ir, derived from measurements, the mean absolute error was 0.33 eV (29% of the mean size) in rev-vdW-DF2, 0.49 (43%) in r²SCAN+rVV10, 0.33 (29%) in optB88-vdW and 0.29 (25%) in RPBE. In rev-vdW-DF2, all of them were too strong. RPBE's error is mostly that of NH₃ and two alkanes, which it binds too weakly or not at all. In rev-vdW-DF2, 7 differences between them of over 0.2 eV (0.61 on average) were 25% off, and 100% had the right sign. So rev-vdW-DF2 missed our pass mark (0.2 eV and 25%, with differences under 50% off and 85% right in sign). Trends between faces are barely tested. No measured case had a halogen, a precursor or a large ligand, or was on Mo or a compound.", "In all 26 whole reactions that were checked against tabulated enthalpies (of metal halides, carbonyls and RuO₄), all four methods put the way from the gaseous precursor to the film too far uphill, by a mean 1.6 to 1.9 eV a molecule (47% to 57% of the mean size). Their spread doesn't show this error, and how it's shared among the steps is unknown.", "That check is of clean faces. Among spectators only two values were checked, water's binding among O on Ru and CO's barrier to burning among O on Rh (with 0.44 of a layer, against the measured 0.5), and the mean absolute error was 0.18 eV (20% of the mean size) in rev-vdW-DF2, 0.33 (37%) in r²SCAN+rVV10, 0.18 (21%) in optB88-vdW and 0.27 (30%) in RPBE. These are too few for a pass.", "A lower arrangement may exist. A fragment that is no step's reactant has seldom had such a start.", "Of 161 random states and tops on covered faces, a search twice as long from another seed found one lower by over 0.1 eV for 29 (18%), by 1.12 eV at most, and only a higher one for 25. It found one for 1 of the 2 that had none.", "In 14 random cases with no spin in the narrower cells, VASP's r²SCAN+rVV10 gave the saddles' heights over their two ends within 0.008 eV of this program's on average (1.0% of their mean size), and 0.04 eV at worst."], "search": "The learned potential PET-MAD relaxed 112 starts, and then 96 changes to the lowest. The starts brought the free molecule down onto the layer, and as that could bond its centre to the surface, 72 more were docked. Another learned potential relaxed the lowest again, with more starts. DFT relaxed 4 of the proposed structures.", "reaction": "Ni(acac)2(g) → Ni(acac)2*", "its_energy_eV": {"covered": {"rev-vdW-DF2": -2.88, "r²SCAN+rVV10": -3.37, "optB88-vdW": -2.99, "RPBE": -0.25, "range": "3.12 eV, 132% of their mean size (0.49 eV without RPBE)", "signs": "agree"}, "clean": {"rev-vdW-DF2": -2.47, "r²SCAN+rVV10": -2.86, "optB88-vdW": -2.65, "RPBE": -0.01}}, "rise_from_the_clean_face_eV": {"rev-vdW-DF2": -0.42, "r²SCAN+rVV10": -0.51, "optB88-vdW": -0.33, "RPBE": -0.25, "range": "0.26 eV, 69% of their mean size (0.18 eV without RPBE)", "signs": "agree"}, "in_rev-vdW-DF2": {"bonded": "Ni to 1 Ni and 1 Si; C to 1 Ni (×3); O to 1 Ni", "bonded_on_the_clean_face": "Ni to 1 Si; C to 1 Si; O to 1 Si (×2)", "bonds_to_the_slab_Å": {"Ni1–Si(s)": [2.73], "Ni1–Ni(l)": [2.75], "C8–Ni(l)": [2.09], "C22–Ni(l)": [2.08], "C24–Ni(l)": [2.14], "O29–Ni(l)": [1.99]}, "own_bonds_Å": {"C2–C6": 1.5, "Ni1–O7": 1.86, "C6–O7": 1.28, "C6–C8": 1.43, "C8–C10": 1.43, "C10–C11": 1.5, "Ni1–O15": 1.86, "C10–O15": 1.28, "C16–C20": 1.5, "Ni1–O21": 1.87, "C20–O21": 1.28, "C20–C22": 1.43, "C22–C24": 1.42, "C24–C25": 1.5, "Ni1–O29": 1.87, "C24–O29": 1.36}, "bader_charge_e": -0.24, "bader_charges_e": {"Ni1": 1.0, "C2": 0.01, "C6": 0.75, "O7": -1.06, "C8": -0.13, "C10": 0.74, "C11": 0.02, "O15": -1.06, "C16": 0.01, "C20": 0.76, "O21": -1.07, "C22": -0.12, "C24": 0.48, "C25": 0.03, "O29": -1.03}, "work_function_eV": {"the_layer_alone": 4.9, "with_it": 3.98}, "wavenumbers_cm-1": "43 56 70 88 94 95 101 104 117 122 133 160 164 188 207 215 233 249 266 277 286 303 346 350 362 397 428 434 458 481 507 575 586 597 658 670 678 796 805 862 911 917 920 980 984 994 997 1000 1002 1005 1014 1121 1158 1212 1246 1280 1326 1337 1342 1351 1382 1384 1397 1398 1405 1409 1416 1425 1441 1445 1450 1463 1470 2822 2917 2928 2938 2981 2983 2984 2998 3025 3032 3040 3047 3073 3084", "structure_Å": "Ni1 0.00 0.00 2.47; C2 4.08 -0.41 3.06; H3 4.14 -1.34 2.46; H4 4.91 0.25 2.79; H5 4.15 -0.69 4.12; C6 2.75 0.25 2.81; O7 1.73 -0.52 2.91; C8 2.69 1.65 2.55; H9 3.61 2.22 2.72; C10 1.46 2.37 2.65; C11 1.47 3.86 2.87; H12 1.25 4.05 3.93; H13 0.68 4.33 2.28; H14 2.44 4.31 2.60; O15 0.31 1.82 2.68; C16 -1.59 -3.82 2.89; H17 -2.61 -4.22 2.90; H18 -1.08 -4.05 3.84; H19 -1.03 -4.34 2.09; C20 -1.56 -2.34 2.65; O21 -0.40 -1.82 2.58; C22 -2.79 -1.62 2.54; H23 -3.69 -2.11 2.90; C24 -2.87 -0.22 2.27; C25 -4.07 0.58 2.67; H26 -4.19 1.46 2.01; H27 -4.98 -0.02 2.63; H28 -3.92 0.96 3.70; O29 -1.75 0.55 2.11; Si(s) 1.04 0.07 -0.05; Ni(l) -1.38 0.54 0.16; Ni(l) 2.65 1.63 0.46; Ni(l) -3.16 -1.40 0.51"}, "run_times": ["a search for a fragment's layers with the learned potential PET-MAD (157 atoms): 8,563 s on 16 vCPUs (AMD EPYC).", "anneals by molecular dynamics, and relaxations with a learned potential, and not DFT (132 atoms): 110 s on one shared H100.", "relaxations with a learned potential, and not DFT, 2 runs (132 to 161 atoms): 2 to 65 s each on one shared H100.", "rev-vdW-DF2 relaxation of a slab in our DFT code, 8 runs (132 to 161 atoms): 207 to 1,328 s each on 16 vCPUs (AMD EPYC, Intel Xeon).", "rev-vdW-DF2 single point on a slab in our DFT code, with a search for lower electronic states, 3 runs (132 to 161 atoms): 45 to 964 s each on 16 vCPUs (AMD EPYC, Intel Xeon).", "a search for a fragment's poses with the learned potential PET-MAD (161 atoms): 3,910 s on 16 vCPUs (Intel Xeon).", "r²SCAN+rVV10 single point on a slab in our DFT code, with a search for lower electronic states, 2 runs (132 to 161 atoms): 379 to 922 s each on 16 vCPUs (Intel Xeon).", "optB88-vdW single point on a slab in our DFT code, with a search for lower electronic states, 2 runs (132 to 161 atoms): 92 to 158 s each on 16 vCPUs (AMD EPYC, Intel Xeon).", "RPBE single point on a slab in our DFT code, with a search for lower electronic states, 2 runs (132 to 161 atoms): 120 to 145 s each on 16 vCPUs (Intel Xeon).", "r²SCAN+rVV10 single point on a slab in our DFT code, with a search for lower electronic states, 2 runs (132 to 161 atoms): 457 to 1,635 s each on 32 vCPUs (AMD EPYC, Intel Xeon).", "rev-vdW-DF2 force constants of an adsorbate by finite differences in our DFT code, 5 runs (161 atoms): 1,099 to 2,189 s each on 16 vCPUs (AMD EPYC, Intel Xeon)."]}